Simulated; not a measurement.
{"formula": "ZrFe0.75Co0.25Si", "space_group": "Pnma", "property": "random alloy", "of": {"alloy": "ZrFe1-xCoxSi", "x": 0.25}, "method": {"name": "r²SCAN on a special quasirandom cell of 60 atoms, at 0 K and without the entropy of mixing", "program": "The DFT code, and icet 4.0 for the arrangement", "known_error": "We have no test on such alloys, and in our tests on eight alloys of two metals, the mixing energy missed the measured or fitted one by 17 meV per atom on average, and by 48 in Cu–Au."}, "notes": ["The cell's spins were started in the ferromagnetic order that was found for ZrFeSi, but any on Co as they lie in ZrCoSi. No other start was tried, so a lower state may exist, and a real alloy's spins may be disordered. The mixing energy is taken from each end member's own lowest state, which for ZrCoSi is ferromagnetic.", "In our tests on metals, r²SCAN made strong magnets' moments 14% too large on average, and gave moments to many that have no magnetic order, which can also shift a mixing energy.", "r²SCAN puts the magnetic metals Cr, Fe and Co too low in energy beside many of their compounds, so one that has been made can seem unstable, most of all where that element is among its competing phases. In our tests, the formation energies of CoSb, Co₂P, Zr₂Co, HfCo₂, FeGe, FeSi and Cr₃Si lay about 0.1 to 0.2 eV per atom above measured ones, but those of Pt's alloys with Cr or Fe (CrPt₃, FePt, FePt₃ and Fe₃Pt) lay about as far below."], "caution": "Some of these results are doubtful; see the notes after them.", "values": {"mixing_energy_meV_per_atom": 21.8, "interaction_parameter_eV_per_shared_site": 0.348, "formation_energy_eV_per_atom": -0.71, "net_spin_moment_μB_per_atom": 0.58, "mean_sizes_of_spin_moments_in_atomic_spheres_μB": {"Zr": 0.07, "Fe": 2.38, "Co": 0.7}, "density_g_per_cm3": 6.37, "volume_Å3_per_atom": 15.27, "volume_above_vegards_law_percent": 0.1}, "structure": {"cell": {"a": 6.555, "b": 3.703, "c": 7.552}, "sites": [["Zr", "4c", -0.0265, 0.25, 0.1799], [{"Fe": 0.75, "Co": 0.25}, "4c", 0.3656, 0.25, 0.9391], ["Si", "4c", 0.2296, 0.25, 0.6209]], "relaxed_in": "r²SCAN", "starting_structure": "one between the relaxed ZrFeSi and ZrCoSi, both begun in the structure of ZrFeSi, which is a calculated one from the Materials Project"}, "ground_state": {"method": "r²SCAN", "program": "dft", "energy_above_hull_meV_per_atom": 22}, "notes_on_the_results": {"notes": ["Those differ slightly, which adds to the error of any difference between the runs, and can by itself fail a check.", "The mixing energy takes the end members on the cell's own k-points, and would be 21.8 meV per atom with them on their usual meshes. In our tests on small cells of metals, the k-points left errors of up to 4 meV per atom in the mixing energy.", "Of its spins, 1 of the 4 on Co ended against the net moment, and 1 of the 4 on Co had turned over.", "The structure is the supercell's average, in ZrFeSi's symmetry, and the atoms lie up to 0.18 Å from its sites. A learned potential took the relaxation's first steps, and DFT finished it.", "The formation energy is relative to ω-Zr (lower in r²SCAN than its usual form), ferromagnetic bcc Fe, ferromagnetic fcc Co (lower in r²SCAN than its usual form) and diamond Si."]}, "run_times": {"this_property": ["r²SCAN single point, 23 runs: from 8 s (12 atoms, 54 k-points, spin-polarised) to 3.3 min (24 atoms, 135 k-points, spin-polarised, light settings) on 4 vCPUs, summing to 14 min.", "r²SCAN single point, 4 runs (24 atoms, spin-polarised, light settings): from 3 s to 4 s (both of those: 120 k-points) on one H100 GPU, summing to 14 s.", "r²SCAN single point, 13 runs (spin-polarised): from 7 s (12 atoms, 270 k-points, light settings) to 39 s (24 atoms, 120 k-points, light settings) on 16 vCPUs, summing to 4.0 min.", "r²SCAN relaxation, 5 runs (12 atoms): from 17 s (224 k-points, 6 steps) to 3.3 min (224 k-points, spin-polarised, 16 steps) on 4 vCPUs, summing to 6.3 min.", "r²SCAN relaxation, 3 runs (12 atoms, spin-polarised): from 4 s (216 k-points, 3 steps) to 6 s (224 k-points, 9 steps) on one H100 GPU, summing to 13 s.", "r²SCAN relaxation, 2 runs (spin-polarised): 28 s (12 atoms, 180 k-points, 7 steps) and 54 s (24 atoms, 120 k-points, 10 steps) on 16 vCPUs (AMD EPYC).", "r²SCAN single point (24 atoms, 126 k-points, spin-polarised, light settings): 32 s on one H100 GPU.", "r²SCAN single point (12 atoms, 240 k-points, spin-polarised, light settings): 5.5 min on 4 vCPUs (Intel Xeon 6975P-C).", "r²SCAN single point (24 atoms, 120 k-points, spin-polarised, light settings): 3.9 min on 16 vCPUs (AMD EPYC).", "r²SCAN single point with band energies, 4 runs (12 atoms, 480 k-points, spin-polarised): from 72 s (bands at 226 k-points) to 2.2 min (bands at 331 k-points) on 4 vCPUs (Intel Xeon), summing to 6.4 min.", "r²SCAN single point with band energies (12 atoms, 480 k-points, bands at 39 k-points, spin-polarised): 14 s on 16 vCPUs (AMD EPYC).", "The learned potential PET-OMat, first guess at the structure, which DFT may not use (12 atoms): 10 s on 4 vCPUs (Intel Xeon).", "r²SCAN single point, 3 runs (12 atoms): from 8 s (240 k-points, light settings) to 10 s (60 k-points, spin-polarised) on 4 vCPUs (AMD EPYC), summing to 27 s.", "r²SCAN single point, 28 runs (spin-polarised): from 8 s (12 atoms, 240 k-points, light settings) to 12 min (60 atoms, 120 k-points) on 16 vCPUs, summing to 22 min.", "r²SCAN relaxation, 7 runs: from 7 s (12 atoms, 90 k-points, spin-polarised, 2 steps) to 8.3 min (60 atoms, 48 k-points, spin-polarised, 5 steps) on 16 vCPUs, summing to 10 min.", "r²SCAN single point with band energies (12 atoms, 560 k-points, bands at 238 k-points, spin-polarised): 25 s on 16 vCPUs (AMD EPYC).", "The learned potential PET-OMat, relaxations of the shaken end members, with the choice of their supercell (60 atoms): 18 s on 4 vCPUs (Intel Xeon).", "icet and the learned potential PET-OMat, search for a special quasirandom structure, and its relaxation to start DFT from (60 atoms): 18 s on 4 vCPUs (Intel Xeon).", "r²SCAN relaxation, unconverged, 4 runs (60 atoms, 48 k-points, spin-polarised): from 13 min (6 steps) to 22 min (7 steps) on 16 vCPUs (AMD EPYC), summing to 73 min.", "Together these used 33 vCPU-hours and 59 s of an H100.", "Its runs, timed or not, include those on its pure end members."]}}